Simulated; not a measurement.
{"formula": "C11H14ClNO2", "space_group": "P2_1", "property": "spin–orbit splittings at the band edges", "method": {"name": "r²SCAN with spin–orbit coupling", "program": "dft", "known_error": "In our tests on 11 semiconductors with no atom heavier than tellurium, r²SCAN's split-off energies were typically 5% under the measured ones (in Carrier and Wei, arXiv:cond-mat/0403409), while its gaps are usually too narrow, and its spin splittings have had only one test against measurement (Sakano et al., arXiv:1205.3005)."}, "notes": ["The bands, and so the gap, were made self-consistent with spin–orbit coupling, with no atom moved.", "Coordinates of k are in the reciprocal axes of the conventional cell.", "The remaining notes are on the crystal's structure and ground state.", "In a crystal of molecules, the gap in r²SCAN+rVV10 was typically 35 to 45% narrower than by G₀W₀ in our tests."], "values": {"r²SCAN_gap_without_the_coupling_eV": 4.32, "r²SCAN_gap_with_the_coupling_eV": 4.32, "valence_top_at": "near k = (0, 0.46, 0.5)", "conduction_bottom_at": "near k = (0.25, 0, −0.42)", "valence_spin_splitting_meV": 1, "conduction_spin_splitting_meV": 0}, "structure": {"cell": {"a": 10.628, "b": 4.684, "c": 11.381, "beta": 109.92}, "sites": [["C", "2a", 0.0063, 0, 0.3238], ["C", "2a", 0.1068, 0.3619, 0.7788], ["C", "2a", 0.133, 0.4396, 0.9031], ["C", "2a", 0.1354, 0.8248, 0.3536], ["C", "2a", 0.1788, 0.7757, 0.2402], ["C", "2a", 0.1832, 0.1458, 0.752], ["C", "2a", 0.2324, 0.3041, 0.9993], ["C", "2a", 0.2492, 0.9748, 0.4531], ["C", "2a", 0.2826, 0.0069, 0.847], ["C", "2a", 0.3059, 0.0879, 0.9699], ["C", "2a", 0.4565, 0.9202, 0.6272], ["H", "2a", -0.0035, 0.2115, 0.4729], ["H", "2a", 0.0242, 0.2139, 0.2937], ["H", "2a", 0.0762, 0.6112, 0.9255], ["H", "2a", 0.1036, 0.6522, 0.1687], ["H", "2a", 0.1191, 0.6172, 0.3897], ["H", "2a", 0.1658, 0.0846, 0.6559], ["H", "2a", 0.1933, 0.9782, 0.1989], ["H", "2a", 0.2546, 0.3693, 0.0954], ["H", "2a", 0.2729, 0.6579, 0.2681], ["H", "2a", 0.3182, 0.5916, 0.5314], ["H", "2a", 0.3411, 0.837, 0.8266], ["H", "2a", 0.4348, 0.1003, 0.6781], ["H", "2a", 0.476, 0.4927, 0.4207], ["H", "2a", 0.4938, 0.2537, 0.3066], ["O", "2a", 0.0282, 0.5222, 0.5654], ["O", "2a", 0.265, 0.2364, 0.4506], ["N", "2a", 0.3337, 0.8064, 0.5392], ["Cl", "2a", 0.4317, 0.9183, 0.089]], "relaxed_in": "r²SCAN+rVV10", "starting_structure": "a measured one from the Crystallography Open Database"}, "ground_state": {"method": "r²SCAN+rVV10", "program": "dft", "energy_above_hull_meV_per_atom": 189, "magnetic_order": "none"}, "notes_on_the_results": {"notes": ["Without the coupling, neither edge is a threefold level that lies clear of the other bands, so no split-off energy is given.", "Spins at the valence edge: the band's two branches lie within 1 meV of each other. The edge lies 0.056 Å⁻¹ from the zone-boundary point k = (0, 0.5, 0.5), where time reversal makes them meet, and 3.7 meV higher than the band there. That is more than the splitting, so the edge has been moved by something else, and no linear coefficient describes it.", "Spins at the conduction edge: the band's two branches lie within 1 meV of each other. The edge lies 0.148 Å⁻¹ from the zone-boundary point k = (0.5, 0, −0.5), where time reversal makes them meet, and 6.9 meV lower than the band there. That is more than the splitting, so the edge has been moved by something else, and no linear coefficient describes it."]}, "run_times": {"this_property": ["r²SCAN single point, 2 runs (58 atoms): 9 s (24 k-points) and 18 s (72 k-points) on 16 vCPUs (AMD EPYC).", "r²SCAN single point with band energies, 3 runs (58 atoms, 24 k-points): from 20 s (bands at 40 k-points) to 30 s (bands at 57 k-points) on 16 vCPUs (AMD EPYC), summing to 79 s.", "r²SCAN+SOC single point with band energies (58 atoms, 24 k-points, with a search for the band edges over many further k-points): 2.3 min on 16 vCPUs (AMD EPYC).", "Together these used 65 vCPU-minutes."]}}